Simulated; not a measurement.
{"material": "amorphous SiO₂/largely crystalline HfO₂ with an oxide layer of 75% Ga and 25% Ti", "family": "dipole layers between amorphous silica and largely crystalline hafnia", "design": {"dopant": "Ga", "codopant": "Ti", "share": 25}, "added_cations_1e14_per_cm2": {"Ga": 5.44, "Ti": 1.81}, "method": "Learned potentials made this structure. NEP89 quenched the two films, and PET-MAD relaxed them, and then, with every mass set to 25 u, melted the middle of the stack at 5000 K, held it at 3200 K for 4.5 ps, cooled it to 1400 K in 9 ps and then to 100 K, and relaxed it. r²SCAN at 500 eV (PAW, Γ point, dipole correction) then relaxed it for up to 12 steps, towards 0.12 eV/Å. Atoms tagged 0 stayed where the potentials put them, and those tagged 2 moved as one body. The undoped stacks' and crystalline oxides' values were calculated beforehand in the DFT code, with the same PAW files. A threshold shift is the vacuum step of a blank, which is the same stack with a layer of HfO₂, less this stack's.", "check_against_measurements": "This method missed its check: for six elements, differences between mean shifts were 0.32 V off, where 0.25 was allowed and predicting no change gives 0.44. That supports a large change's direction, and not its size. The other quantities are unchecked. No measured shift was compared for Ga. Measured with Ti alone, in other stacks: about +0.25 V for 1 nm of its oxide (Maeng et al., Applied Physics Letters 96, 082905, 2010).", "limits": "There is no silicon channel, gate metal or fixed charge, and the layer was put at the interface by hand. The potentials have no explicit long-range electrostatics. PET-MAD's energies favour large dipoles more than r²SCAN's do, so it probably exaggerates differences between layers. The slab's free faces can set its gap. The melt's height is fixed by an assumed volume for each oxide, which the added thickness mostly repeats.", "note": "This is one small glass. Its step scatters from glass to glass by 0.6 to 1.2 V, depending on the layer, so only the mean of many is a prediction. A state's shares are as the DFT code divides it among the atoms, and another division would give other shares.", "zero_of_the_shifts": "The blank only adds HfO₂ to HfO₂, which should shift nothing, yet its vacuum step lies 0.26 ± 0.05 V from that of the stack with no layer, for an unknown cause. So the zero of these shifts is unsure by about that much, and those from the blank were mostly more negative than the measured ones.", "threshold_shift_of_all_cells_V": {"mean": 0.077, "standard_error": 0.066, "cells": 128, "mean_from_the_stack_with_no_layer": 0.342}, "r2SCAN": {"vacuum_step_hafnia_less_silica_eV": -1.17, "slab_gap_eV": 3.193, "highest_filled_state_shares": {"Si": 0.01, "O": 0.95, "Hf": 0.04, "Ga": 0.01, "Ti": 0.0}, "lowest_empty_state_shares": {"Si": 0.0, "O": 0.24, "Hf": 0.05, "Ga": 0.05, "Ti": 0.67}, "threshold_shift_V": -0.358, "largest_force_left_eV_per_angstrom": 0.091, "dopants": {"Ga": {"effective_coordination_number": 4.3, "oxygen_bond_angstrom": 1.892, "share_of_its_oxygens_on_Si": 0.23, "share_of_its_oxygens_on_Hf": 0.73}, "Ti": {"effective_coordination_number": 4.7, "oxygen_bond_angstrom": 1.901, "share_of_its_oxygens_on_Si": 0.27, "share_of_its_oxygens_on_Hf": 0.64}}, "Si_O_Si_bridges": 43, "oxygens_on_one_Si": 10, "O_O_bonds": 0}, "structure_from_the_learned_potentials": {"cell_angstrom": [10.5, 10.5, 29.0], "elements": "Si O O O O O O O O O Si O Si O O Si Si Si O O O O Si O O O O O Si O O Si O O O Si Si O O O O O O O O Si O Si O O Si Si Si O Si Si Si Si O O Si O O Si O O O Si O O Si O O O Hf Hf Hf O O Hf Hf O O O O Hf O O O Hf O O Hf O O O Hf O O Hf Hf Hf O Hf O O O O Hf O Hf O O O Hf Hf O O O O Hf O Hf O Hf O O O O Hf O O O O O O O Hf O O O O Hf Hf O O O O Ga Ga O O Ga Ga O O Ga O Ti O O Ti Ga O O", "tags": "101111111000101100001001001001001111110001001000101111111000110011000111211211111111222211121212121221211221222221112122212122121222112111211222111111111111111111111", "positions_angstrom": [[0.048, 10.187, 13.839], [1.604, 3.578, 8.843], [9.046, 1.489, 10.031], [3.056, 3.46, 11.001], [1.083, 9.018, 14.179], [8.086, 9.663, 10.041], [0.502, 6.09, 16.071], [7.216, 5.359, 12.282], [5.59, 9.411, 10.767], [5.848, 6.997, 9.206], [1.526, 3.075, 7.31], [8.261, 9.441, 5.578], [10.34, 1.137, 10.966], [1.726, 1.472, 7.244], [9.472, 6.35, 12.658], [3.31, 6.118, 13.744], [8.939, 3.014, 6.225], [4.393, 4.19, 7.252], [9.164, 0.213, 7.702], [5.529, 4.785, 6.193], [4.533, 1.316, 10.575], [5.599, 0.946, 6.407], [9.341, 0.075, 6.084], [3.031, 4.666, 14.491], [7.541, 5.536, 7.763], [2.897, 3.779, 6.646], [5.252, 3.322, 12.511], [0.413, 10.182, 5.822], [8.28, 0.438, 9.022], [2.204, 6.56, 12.638], [4.138, 5.215, 8.484], [7.196, 8.347, 6.211], [1.172, 5.25, 10.694], [7.48, 8.046, 12.046], [0.685, 0.092, 10.112], [8.293, 8.876, 15.637], [1.584, 9.337, 9.702], [9.058, 9.954, 14.572], [1.435, 9.415, 8.062], [3.192, 10.084, 6.174], [8.231, 4.339, 5.521], [0.584, 2.584, 11.157], [5.116, 2.912, 7.947], [6.744, 0.899, 8.737], [8.28, 6.594, 10.066], [7.1, 5.345, 6.203], [7.702, 2.66, 7.248], [7.386, 6.855, 8.707], [3.024, 9.648, 10.36], [7.171, 6.848, 5.523], [1.553, 3.698, 10.443], [4.675, 6.039, 9.705], [4.034, 2.374, 11.687], [10.107, 0.332, 12.377], [4.466, 10.272, 10.02], [8.167, 6.596, 11.726], [7.108, 9.47, 11.352], [1.708, 10.411, 6.806], [7.702, 8.119, 7.74], [9.097, 1.572, 5.433], [5.69, 4.902, 12.179], [4.766, 5.892, 13.052], [4.488, 10.1, 8.403], [6.295, 1.896, 7.545], [1.142, 7.911, 10.385], [3.41, 1.773, 13.018], [5.653, 8.899, 6.228], [4.717, 10.113, 6.794], [10.487, 3.394, 6.735], [5.356, 4.929, 10.626], [1.947, 6.638, 11.035], [3.438, 6.776, 10.39], [4.652, 6.07, 23.567], [3.617, 6.12, 19.695], [1.606, 4.276, 16.039], [6.091, 9.573, 22.04], [10.17, 2.43, 18.416], [8.136, 3.034, 17.573], [8.223, 2.111, 14.685], [7.516, 0.887, 19.397], [2.574, 7.975, 19.389], [5.515, 1.162, 14.817], [6.248, 2.456, 19.903], [5.769, 4.256, 18.11], [2.21, 6.072, 23.516], [0.841, 2.572, 22.035], [9.903, 9.571, 23.567], [4.976, 0.822, 21.749], [3.663, 9.66, 19.449], [4.313, 2.831, 14.536], [6.272, 7.392, 17.712], [10.225, 7.822, 21.752], [4.811, 6.113, 18.08], [4.977, 7.821, 21.754], [9.36, 0.54, 18.638], [10.226, 4.322, 21.751], [2.201, 8.42, 16.029], [2.21, 2.572, 23.508], [1.468, 1.268, 17.981], [8.757, 4.32, 23.144], [6.094, 2.571, 22.045], [7.474, 4.214, 19.355], [9.903, 6.071, 23.567], [7.489, 7.688, 19.225], [5.759, 3.772, 15.453], [4.976, 4.32, 21.753], [2.252, 0.819, 21.553], [1.068, 6.099, 19.835], [0.842, 6.072, 22.041], [2.211, 9.575, 23.514], [3.504, 4.319, 23.141], [7.462, 2.574, 23.523], [7.504, 4.317, 21.56], [8.798, 2.703, 19.879], [2.317, 4.39, 19.378], [10.4, 6.319, 18.159], [7.504, 0.827, 21.56], [3.53, 2.578, 19.222], [7.503, 7.821, 21.559], [4.652, 9.571, 23.564], [3.504, 0.82, 23.139], [8.563, 5.678, 18.566], [6.091, 6.07, 22.043], [9.498, 7.914, 19.185], [3.506, 7.82, 23.142], [7.461, 9.575, 23.514], [6.821, 9.567, 19.808], [2.254, 4.323, 21.554], [1.096, 9.646, 19.817], [8.756, 7.821, 23.143], [9.905, 2.57, 23.564], [10.225, 0.821, 21.749], [5.848, 0.959, 17.75], [2.882, 2.462, 15.903], [4.652, 2.569, 23.567], [3.069, 4.84, 17.477], [0.73, 9.921, 16.572], [2.544, 0.744, 19.572], [7.462, 6.072, 23.516], [3.349, 10.165, 16.158], [6.359, 6.049, 19.92], [2.254, 7.821, 21.558], [0.841, 9.572, 22.039], [8.757, 0.821, 23.143], [0.669, 1.097, 14.463], [7.171, 0.171, 12.416], [6.773, 9.575, 15.414], [1.149, 7.939, 17.839], [10.001, 2.597, 14.612], [5.243, 10.5, 16.23], [3.529, 7.655, 17.548], [0.266, 2.578, 16.354], [10.25, 9.409, 18.236], [7.462, 3.448, 15.891], [1.075, 2.646, 19.967], [8.634, 9.008, 17.188], [7.225, 0.574, 14.156], [0.341, 4.186, 14.298], [9.613, 5.901, 14.506], [3.296, 7.245, 14.875], [8.688, 7.426, 15.093], [1.67, 0.96, 16.184], [5.114, 2.566, 18.358], [8.445, 4.8, 15.141], [0.645, 4.332, 18.071]]}, "structure_after_r2SCAN": {"cell_angstrom": [10.5, 10.5, 29.0], "elements": "Si O O O O O O O O O Si O Si O O Si Si Si O O O O Si O O O O O Si O O Si O O O Si Si O O O O O O O O Si O Si O O Si Si Si O Si Si Si Si O O Si O O Si O O O Si O O Si O O O Hf Hf Hf O O Hf Hf O O O O Hf O O O Hf O O Hf O O O Hf O O Hf Hf Hf O Hf O O O O Hf O Hf O O O Hf Hf O O O O Hf O Hf O Hf O O O O Hf O O O O O O O Hf O O O O Hf Hf O O O O Ga Ga O O Ga Ga O O Ga O Ti O O Ti Ga O O", "tags": "101111111000101100001001001001001111110001001000101111111000110011000111211211111111222211121212121221211221222221112122212122121222112111211222111111111111111111111", "positions_angstrom": [[-0.024, 10.455, 13.769], [1.604, 3.578, 8.843], [9.02, 1.565, 9.959], [3.025, 3.568, 10.985], [1.03, 9.297, 14.086], [8.092, 9.691, 10.058], [0.553, 6.473, 15.882], [7.229, 5.448, 12.272], [5.557, 9.486, 10.761], [5.848, 6.997, 9.206], [1.526, 3.075, 7.31], [8.261, 9.441, 5.578], [10.313, 1.264, 10.893], [1.726, 1.472, 7.244], [9.463, 6.576, 12.621], [3.331, 6.367, 13.641], [8.939, 3.014, 6.225], [4.393, 4.19, 7.252], [9.164, 0.213, 7.702], [5.529, 4.785, 6.193], [4.496, 1.401, 10.551], [5.599, 0.946, 6.407], [9.341, 0.075, 6.084], [3.036, 4.922, 14.369], [7.541, 5.536, 7.763], [2.897, 3.779, 6.646], [5.222, 3.452, 12.473], [0.413, 10.182, 5.822], [8.28, 0.438, 9.022], [2.196, 6.746, 12.55], [4.138, 5.215, 8.484], [7.196, 8.347, 6.211], [1.142, 5.352, 10.639], [7.398, 8.129, 12.038], [0.698, 0.237, 10.053], [8.205, 9.17, 15.582], [1.558, 9.435, 9.695], [8.995, 10.234, 14.522], [1.435, 9.415, 8.062], [3.192, 10.084, 6.174], [8.231, 4.339, 5.521], [0.525, 2.716, 11.136], [5.116, 2.912, 7.947], [6.744, 0.899, 8.737], [8.283, 6.652, 10.063], [7.1, 5.345, 6.203], [7.702, 2.66, 7.248], [7.386, 6.855, 8.707], [2.992, 9.733, 10.367], [7.171, 6.848, 5.523], [1.526, 3.797, 10.424], [4.637, 6.09, 9.676], [4.007, 2.476, 11.654], [10.026, 0.465, 12.282], [4.436, 10.342, 10.011], [8.136, 6.714, 11.71], [7.069, 9.56, 11.342], [1.708, 10.411, 6.806], [7.702, 8.119, 7.74], [9.097, 1.572, 5.433], [5.689, 5.03, 12.162], [4.789, 6.102, 12.963], [4.488, 10.1, 8.403], [6.295, 1.896, 7.545], [1.073, 8.021, 10.359], [3.369, 1.917, 12.996], [5.653, 8.899, 6.228], [4.717, 10.113, 6.794], [10.487, 3.394, 6.735], [5.322, 5.013, 10.624], [1.906, 6.752, 10.961], [3.38, 6.866, 10.275], [4.655, 6.545, 23.353], [3.622, 6.554, 19.509], [1.6, 4.607, 15.886], [6.093, 10.048, 21.827], [10.168, 2.827, 18.263], [8.039, 3.266, 17.443], [8.18, 2.413, 14.506], [7.497, 1.36, 19.16], [2.574, 8.396, 19.195], [5.513, 1.445, 14.712], [6.232, 2.926, 19.696], [5.778, 4.7, 17.889], [2.213, 6.547, 23.302], [0.843, 3.047, 21.821], [9.905, 10.046, 23.353], [4.979, 1.298, 21.535], [3.668, 10.08, 19.273], [4.271, 3.065, 14.45], [6.261, 7.837, 17.469], [10.228, 8.297, 21.539], [4.821, 6.55, 17.891], [4.98, 8.296, 21.54], [9.369, 0.945, 18.528], [10.229, 4.798, 21.537], [2.176, 8.734, 15.847], [2.213, 3.047, 23.295], [1.445, 1.652, 17.822], [8.759, 4.795, 22.93], [6.096, 3.046, 21.832], [7.467, 4.67, 19.162], [9.905, 6.546, 23.353], [7.485, 8.184, 18.976], [5.726, 4.066, 15.284], [4.979, 4.795, 21.539], [2.254, 1.294, 21.34], [1.06, 6.521, 19.634], [0.844, 6.547, 21.827], [2.213, 10.05, 23.3], [3.507, 4.794, 22.928], [7.464, 3.049, 23.309], [7.507, 4.792, 21.346], [8.81, 3.186, 19.705], [2.326, 4.822, 19.181], [10.392, 6.709, 17.967], [7.506, 1.302, 21.346], [3.535, 3.017, 19.012], [7.506, 8.296, 21.345], [4.654, 10.046, 23.351], [3.507, 1.295, 22.925], [8.55, 6.07, 18.285], [6.093, 6.545, 21.829], [9.507, 8.287, 19.022], [3.508, 8.295, 22.929], [7.464, 10.05, 23.3], [6.808, 10.037, 19.589], [2.257, 4.798, 21.341], [1.101, 10.082, 19.611], [8.758, 8.296, 22.929], [9.907, 3.045, 23.35], [10.228, 1.296, 21.535], [5.774, 1.357, 17.576], [2.837, 2.798, 15.821], [4.654, 3.044, 23.354], [3.074, 5.262, 17.293], [0.661, 10.284, 16.431], [2.582, 1.179, 19.374], [7.464, 6.548, 23.302], [3.286, 10.509, 15.982], [6.362, 6.524, 19.688], [2.256, 8.296, 21.345], [0.844, 10.047, 21.825], [8.759, 1.296, 22.93], [0.58, 1.407, 14.31], [7.139, 0.302, 12.352], [6.696, 9.842, 15.31], [1.145, 8.317, 17.659], [9.95, 2.943, 14.46], [5.187, 10.783, 16.12], [3.537, 8.085, 17.374], [0.209, 2.914, 16.196], [10.238, 9.811, 18.111], [7.413, 3.711, 15.749], [1.09, 3.095, 19.769], [8.527, 9.418, 17.132], [7.201, 0.837, 14.053], [0.338, 4.512, 14.162], [9.613, 6.203, 14.462], [3.304, 7.526, 14.739], [8.661, 7.715, 15.101], [1.595, 1.301, 16.033], [5.114, 3.013, 18.133], [8.499, 5.056, 15.14], [0.65, 4.723, 17.87]]}, "run_times": ["melt and quench of 2 cells with the learned potential PET-MAD, 64 runs (165 atoms): 2,139 to 5,651 s each on 4 vCPUs (AMD EPYC, Intel Xeon).", "r²SCAN relaxation, 128 runs (165 atoms): 107 to 778 s each on 16 vCPUs (AMD EPYC, Intel Xeon).", "HSE06 single point, 4 runs (165 atoms): 545 to 797 s each on 16 vCPUs (AMD EPYC)."]}